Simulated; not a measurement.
{"material": "amorphous Zr₀.₇Zn₀.₃O₁.₇ on 4H-SiC", "family": "amorphous insulators on GaN and silicon carbide", "design": {"channel": "4H-SiC", "host": "Zr", "guest": "Zn", "share": 0.3, "nitrogen": 0}, "what": "one periodic stack of amorphous Zr₀.₇Zn₀.₃O₁.₇ and 4H-SiC(0001), with two interfaces", "formula": "Zn11Zr26C120H24O75Si120", "method": "Quenched from the melt with the learned potential PET-MAD, and partly relaxed in r²SCAN with the channel's inner planes held. The barriers use this stack's line-up, HSE06 edges for the channel, and dielectric-dependent PBE0 edges for the vibrating glass. The channel is two mirrored halves, whose backs are capped with hydrogen and face each other across a gap.", "check_against_measurements": {"summary": "Barriers for holes were compared with 18 photoemission values from three groups, mostly of simple oxides on GaN. A change of insulator within one group's values was 0.63 eV off, against 1.03 eV for predicting no change, but among the metal oxides alone it was hardly better than predicting no change. Barriers for electrons failed the same check (1.6 eV off, no better than no change), and oxynitrides, the interface's own dipole and the other properties are unchecked.", "properties": {"barrier for holes": {"bar": "missed, with an error in a change of 0.63 eV, where 0.5 was allowed and predicting no change gives 1.03", "least_change_taken_as_resolved": "0.65 eV"}}, "failed": {"barrier for electrons": "an error in a change of 1.63 eV, against a bar of 0.50 and 1.60 for predicting no change"}}, "known_limit": "Against 12 measured cases on GaN and SiC, ten of this method's conduction edges were within about 0.8 eV, as often high as low. MgO's was about 3 eV too low, and that of an oxide of Al and Ti 1.5 eV too high. So a change in the barrier for electrons between insulators was no better than predicting none.", "caveats": ["By our own rule, a cell is partly crystallised if its cations' strongest Bragg peak is over half a perfect crystal's. Glassy ones have 0.15 to 0.4 of it, and some lie between.", "The hybrid's gaps of these glasses can miss those of real films by about 2 eV either way. Silica's is 9.9 eV against a measured 8.9 (Afanas'ev and Stesmans, 2000), and MgO's barriers on GaN are 2.3 eV for holes and 0.1 for electrons, against a measured 1.2 and 2.8 (Supardan and colleagues, 2019)."], "quench_ps": 14.1, "partly_crystallised": false, "strongest_bragg_peak_of_the_cations": 0.253, "barriers_ev": {"electrons": 0.085, "holes": 2.266}, "r2scan_gap_at_one_k_point_ev": 2.137, "largest_force_left_ev_angstrom": 0.108, "structure_from_learned_potential": {"lattice_angstrom": [[9.228, 5.328, 0.0], [-9.228, 5.328, 0.0], [0.0, 0.0, 45.192]], "sites_fractional": [["Si", 1.0, 0.504, 0.606], ["Si", 0.1682, 0.8368, 0.6054], ["Si", 0.9982, 0.0017, 0.6071], ["Si", 0.1661, 0.3344, 0.6065], ["Si", 0.3333, 0.6677, 0.6064], ["Si", 0.3346, 0.1728, 0.6062], ["Si", 0.5004, 0.5007, 0.6051], ["Si", 0.6642, 0.8349, 0.6072], ["Si", 0.5004, 0.0037, 0.6064], ["Si", 0.665, 0.3371, 0.6061], ["Si", 0.835, 0.6695, 0.6065], ["Si", 0.8335, 0.1707, 0.607], ["C", 0.1672, 0.669, 0.5924], ["C", 0.3346, 0.0046, 0.5926], ["C", 0.1652, 0.1677, 0.593], ["C", 0.3319, 0.5002, 0.5925], ["C", 0.4997, 0.8359, 0.5928], ["C", 0.4997, 0.3346, 0.5913], ["C", 0.6677, 0.6704, 0.593], ["C", 0.8319, 0.0022, 0.5936], ["C", 0.6678, 0.1698, 0.5929], ["C", 0.8329, 0.5022, 0.5925], ["C", 0.0006, 0.8371, 0.5925], ["C", 0.9999, 0.3354, 0.5928], ["Si", 0.1667, 0.667, 0.5506], ["Si", 0.3337, 0.001, 0.5507], ["Si", 0.1663, 0.1667, 0.5509], ["Si", 0.3327, 0.4997, 0.5507], ["Si", 0.5, 0.8337, 0.5509], ["Si", 0.4999, 0.3332, 0.5502], ["Si", 0.667, 0.6676, 0.5509], ["Si", 0.8329, 0.0003, 0.5511], ["Si", 0.667, 0.1671, 0.5509], ["Si", 0.8331, 0.5003, 0.5507], ["Si", 1.0, 0.8342, 0.5507], ["Si", 0.9998, 0.3335, 0.5508], ["C", 0.1667, 0.5, 0.5369], ["C", 0.3333, 0.8333, 0.5369], ["C", 0.1667, 1.0, 0.5369], ["C", 0.3333, 0.3333, 0.5369], ["C", 0.5, 0.6667, 0.5369], ["C", 0.5, 0.1667, 0.5369], ["C", 0.6667, 0.5, 0.5369], ["C", 0.8333, 0.8333, 0.5369], ["C", 0.6667, 1.0, 0.5369], ["C", 0.8333, 0.3333, 0.5369], ["C", 0.0, 0.6667, 0.5369], ["C", 0.0, 0.1667, 0.5369], ["Si", 0.1667, 0.5, 0.495], ["Si", 0.3333, 0.8333, 0.495], ["Si", 0.1667, 1.0, 0.495], ["Si", 0.3333, 0.3333, 0.495], ["Si", 0.5, 0.6667, 0.495], ["Si", 0.5, 0.1667, 0.495], ["Si", 0.6667, 0.5, 0.495], ["Si", 0.8333, 0.8333, 0.495], ["Si", 0.6667, 1.0, 0.495], ["Si", 0.8333, 0.3333, 0.495], ["Si", 0.0, 0.6667, 0.495], ["Si", 0.0, 0.1667, 0.495], ["C", 0.1667, 0.6667, 0.481], ["C", 0.3333, 0.0, 0.481], ["C", 0.1667, 0.1667, 0.481], ["C", 0.3333, 0.5, 0.481], ["C", 0.5, 0.8333, 0.481], ["C", 0.5, 0.3333, 0.481], ["C", 0.6667, 0.6667, 0.481], ["C", 0.8333, 0.0, 0.481], ["C", 0.6667, 0.1667, 0.481], ["C", 0.8333, 0.5, 0.481], ["C", 0.0, 0.8333, 0.481], ["C", 0.0, 0.3333, 0.481], ["Si", 0.1667, 0.6667, 0.4392], ["Si", 0.3333, 0.0, 0.4392], ["Si", 0.1667, 0.1667, 0.4392], ["Si", 0.3333, 0.5, 0.4392], ["Si", 0.5, 0.8333, 0.4392], ["Si", 0.5, 0.3333, 0.4392], ["Si", 0.6667, 0.6667, 0.4392], ["Si", 0.8333, 0.0, 0.4392], ["Si", 0.6667, 0.1667, 0.4392], ["Si", 0.8333, 0.5, 0.4392], ["Si", 0.0, 0.8333, 0.4392], ["Si", 0.0, 0.3333, 0.4392], ["C", 1.0, 0.5, 0.4254], ["C", 0.1667, 0.8333, 0.4254], ["C", 0.0, 0.0, 0.4254], ["C", 0.1667, 0.3333, 0.4254], ["C", 0.3333, 0.6667, 0.4254], ["C", 0.3333, 0.1667, 0.4254], ["C", 0.5, 0.5, 0.4254], ["C", 0.6667, 0.8333, 0.4254], ["C", 0.5, 1.0, 0.4254], ["C", 0.6667, 0.3333, 0.4254], ["C", 0.8333, 0.6667, 0.4254], ["C", 0.8333, 0.1667, 0.4254], ["Si", 1.0, 0.5, 0.3835], ["Si", 0.1667, 0.8333, 0.3835], ["Si", 0.0, 0.0, 0.3835], ["Si", 0.1667, 0.3333, 0.3835], ["Si", 0.3333, 0.6667, 0.3835], ["Si", 0.3333, 0.1667, 0.3835], ["Si", 0.5, 0.5, 0.3835], ["Si", 0.6667, 0.8333, 0.3835], ["Si", 0.5, 1.0, 0.3835], ["Si", 0.6667, 0.3333, 0.3835], ["Si", 0.8333, 0.6667, 0.3835], ["Si", 0.8333, 0.1667, 0.3835], ["C", 0.1667, 0.6667, 0.3696], ["C", 0.3333, 0.0, 0.3696], ["C", 0.1667, 0.1667, 0.3696], ["C", 0.3333, 0.5, 0.3696], ["C", 0.5, 0.8333, 0.3696], ["C", 0.5, 0.3333, 0.3696], ["C", 0.6667, 0.6667, 0.3696], ["C", 0.8333, 0.0, 0.3696], ["C", 0.6667, 0.1667, 0.3696], ["C", 0.8333, 0.5, 0.3696], ["C", 0.0, 0.8333, 0.3696], ["C", 0.0, 0.3333, 0.3696], ["H", 0.1667, 0.6667, 0.3459], ["H", 0.3333, 0.0, 0.3459], ["H", 0.1667, 0.1667, 0.3459], ["H", 0.3333, 0.5, 0.3459], ["H", 0.5, 0.8333, 0.3459], ["H", 0.5, 0.3333, 0.3459], ["H", 0.6667, 0.6667, 0.3459], ["H", 0.8333, 0.0, 0.3459], ["H", 0.6667, 0.1667, 0.3459], ["H", 0.8333, 0.5, 0.3459], ["H", 0.0, 0.8333, 0.3459], ["H", 0.0, 0.3333, 0.3459], ["Si", 0.9984, 0.5021, 0.9986], ["Si", 0.1675, 0.8372, 0.998], ["Si", 0.9995, 0.0023, 0.0004], ["Si", 0.1656, 0.3334, 0.0001], ["Si", 0.3313, 0.6685, 0.0005], ["Si", 0.3332, 0.1684, 0.9999], ["Si", 0.4986, 0.5002, 0.0014], ["Si", 0.6641, 0.8344, 0.0007], ["Si", 0.499, 0.0008, 0.9997], ["Si", 0.6653, 0.3336, 0.9972], ["Si", 0.8314, 0.6673, 0.0006], ["Si", 0.8318, 0.1682, 0.9991], ["C", 0.1644, 0.6682, 0.0132], ["C", 0.3327, 0.0012, 0.0135], ["C", 0.1655, 0.1676, 0.0144], ["C", 0.3311, 0.5009, 0.0141], ["C", 0.4985, 0.8338, 0.0143], ["C", 0.5009, 0.3342, 0.0136], ["C", 0.6658, 0.6686, 0.0144], ["C", 0.8318, 0.0015, 0.0136], ["C", 0.6661, 0.1682, 0.0131], ["C", 0.8317, 0.5, 0.0133], ["C", 0.9996, 0.8352, 0.0134], ["C", 0.9988, 0.3351, 0.013], ["Si", 0.1659, 0.667, 0.0552], ["Si", 0.3331, 1.0, 0.0552], ["Si", 0.1665, 0.1667, 0.0558], ["Si", 0.3326, 0.5, 0.0558], ["Si", 0.4997, 0.8334, 0.0558], ["Si", 0.5007, 0.3332, 0.0554], ["Si", 0.6667, 0.6671, 0.056], ["Si", 0.833, 0.0005, 0.0556], ["Si", 0.6666, 0.1673, 0.055], ["Si", 0.8329, 0.4995, 0.0551], ["Si", 0.0004, 0.8337, 0.0553], ["Si", 0.9996, 0.3338, 0.0552], ["C", 0.1667, 0.5, 0.0695], ["C", 0.3333, 0.8333, 0.0695], ["C", 0.1667, 1.0, 0.0695], ["C", 0.3333, 0.3333, 0.0695], ["C", 0.5, 0.6667, 0.0695], ["C", 0.5, 0.1667, 0.0695], ["C", 0.6667, 0.5, 0.0695], ["C", 0.8333, 0.8333, 0.0695], ["C", 0.6667, 1.0, 0.0695], ["C", 0.8333, 0.3333, 0.0695], ["C", 0.0, 0.6667, 0.0695], ["C", 0.0, 0.1667, 0.0695], ["Si", 0.1667, 0.5, 0.1114], ["Si", 0.3333, 0.8333, 0.1114], ["Si", 0.1667, 1.0, 0.1114], ["Si", 0.3333, 0.3333, 0.1114], ["Si", 0.5, 0.6667, 0.1114], ["Si", 0.5, 0.1667, 0.1114], ["Si", 0.6667, 0.5, 0.1114], ["Si", 0.8333, 0.8333, 0.1114], ["Si", 0.6667, 1.0, 0.1114], ["Si", 0.8333, 0.3333, 0.1114], ["Si", 0.0, 0.6667, 0.1114], ["Si", 0.0, 0.1667, 0.1114], ["C", 0.1667, 0.6667, 0.1254], ["C", 0.3333, 0.0, 0.1254], ["C", 0.1667, 0.1667, 0.1254], ["C", 0.3333, 0.5, 0.1254], ["C", 0.5, 0.8333, 0.1254], ["C", 0.5, 0.3333, 0.1254], ["C", 0.6667, 0.6667, 0.1254], ["C", 0.8333, 0.0, 0.1254], ["C", 0.6667, 0.1667, 0.1254], ["C", 0.8333, 0.5, 0.1254], ["C", 0.0, 0.8333, 0.1254], ["C", 0.0, 0.3333, 0.1254], ["Si", 0.1667, 0.6667, 0.1672], ["Si", 0.3333, 0.0, 0.1672], ["Si", 0.1667, 0.1667, 0.1672], ["Si", 0.3333, 0.5, 0.1672], ["Si", 0.5, 0.8333, 0.1672], ["Si", 0.5, 0.3333, 0.1672], ["Si", 0.6667, 0.6667, 0.1672], ["Si", 0.8333, 0.0, 0.1672], ["Si", 0.6667, 0.1667, 0.1672], ["Si", 0.8333, 0.5, 0.1672], ["Si", 0.0, 0.8333, 0.1672], ["Si", 0.0, 0.3333, 0.1672], ["C", 1.0, 0.5, 0.181], ["C", 0.1667, 0.8333, 0.181], ["C", 0.0, 0.0, 0.181], ["C", 0.1667, 0.3333, 0.181], ["C", 0.3333, 0.6667, 0.181], ["C", 0.3333, 0.1667, 0.181], ["C", 0.5, 0.5, 0.181], ["C", 0.6667, 0.8333, 0.181], ["C", 0.5, 1.0, 0.181], ["C", 0.6667, 0.3333, 0.181], ["C", 0.8333, 0.6667, 0.181], ["C", 0.8333, 0.1667, 0.181], ["Si", 1.0, 0.5, 0.2229], ["Si", 0.1667, 0.8333, 0.2229], ["Si", 0.0, 0.0, 0.2229], ["Si", 0.1667, 0.3333, 0.2229], ["Si", 0.3333, 0.6667, 0.2229], ["Si", 0.3333, 0.1667, 0.2229], ["Si", 0.5, 0.5, 0.2229], ["Si", 0.6667, 0.8333, 0.2229], ["Si", 0.5, 1.0, 0.2229], ["Si", 0.6667, 0.3333, 0.2229], ["Si", 0.8333, 0.6667, 0.2229], ["Si", 0.8333, 0.1667, 0.2229], ["C", 0.1667, 0.6667, 0.2368], ["C", 0.3333, 0.0, 0.2368], ["C", 0.1667, 0.1667, 0.2368], ["C", 0.3333, 0.5, 0.2368], ["C", 0.5, 0.8333, 0.2368], ["C", 0.5, 0.3333, 0.2368], ["C", 0.6667, 0.6667, 0.2368], ["C", 0.8333, 0.0, 0.2368], ["C", 0.6667, 0.1667, 0.2368], ["C", 0.8333, 0.5, 0.2368], ["C", 0.0, 0.8333, 0.2368], ["C", 0.0, 0.3333, 0.2368], ["H", 0.1667, 0.6667, 0.2605], ["H", 0.3333, 0.0, 0.2605], ["H", 0.1667, 0.1667, 0.2605], ["H", 0.3333, 0.5, 0.2605], ["H", 0.5, 0.8333, 0.2605], ["H", 0.5, 0.3333, 0.2605], ["H", 0.6667, 0.6667, 0.2605], ["H", 0.8333, 0.0, 0.2605], ["H", 0.6667, 0.1667, 0.2605], ["H", 0.8333, 0.5, 0.2605], ["H", 0.0, 0.8333, 0.2605], ["H", 0.0, 0.3333, 0.2605], ["O", 0.8371, 0.1788, 0.6445], ["O", 0.8399, 0.3365, 0.6996], ["O", 0.6723, 0.4911, 0.7002], ["O", 0.0052, 0.503, 0.6423], ["O", 0.262, 0.0829, 0.9061], ["O", 0.8116, 0.8239, 0.914], ["Zr", 0.4741, 0.7487, 0.6773], ["Zr", 0.8379, 0.0065, 0.9334], ["O", 0.1756, 0.9867, 0.6894], ["O", 0.8456, 0.3388, 0.8941], ["O", 0.7099, 0.377, 0.7638], ["O", 0.8239, 0.6673, 0.9642], ["Zr", 0.1938, 0.8808, 0.8891], ["O", 0.9641, 0.1683, 0.6978], ["O", 0.3348, 0.671, 0.964], ["O", 0.6807, 0.831, 0.7723], ["O", 0.365, 0.0157, 0.8034], ["Zr", 0.1761, 0.1673, 0.9356], ["O", 0.0001, 0.4943, 0.7488], ["Zr", 0.4717, 0.3145, 0.8998], ["O", 0.4577, 0.5612, 0.6914], ["O", 0.9744, 0.7678, 0.8014], ["O", 0.726, 0.0759, 0.846], ["Zn", 0.8318, 0.3356, 0.9414], ["O", 0.4905, 0.6709, 0.9175], ["Zr", 0.4613, 0.7437, 0.7805], ["O", 0.495, 0.9852, 0.9641], ["Zr", 0.3828, 0.1671, 0.8341], ["O", 0.6612, 0.841, 0.6443], ["O", 0.0014, 0.7087, 0.9014], ["Zn", 0.7044, 0.6802, 0.7146], ["O", 0.9989, 0.0158, 0.9637], ["O", 0.8222, 0.6761, 0.7492], ["O", 0.1355, 0.6972, 0.8511], ["O", 0.9349, 0.4728, 0.8123], ["O", 0.4368, 0.6746, 0.8226], ["O", 0.8846, 0.8451, 0.6935], ["O", 0.0559, 0.3574, 0.8435], ["O", 0.036, 0.028, 0.7532], ["Zr", 0.9734, 0.4892, 0.857], ["Zr", 0.067, 0.2217, 0.815], ["Zn", 0.0922, 0.4987, 0.7884], ["O", 0.2889, 0.2728, 0.7036], ["O", 0.9918, 0.503, 0.9619], ["Zr", 0.2181, 0.0611, 0.7321], ["O", 0.6524, 0.8201, 0.7087], ["Zn", 0.6521, 0.9597, 0.736], ["O", 0.8346, 0.1672, 0.9625], ["O", 0.651, 0.0173, 0.6896], ["O", 0.9227, 0.0082, 0.813], ["O", 0.5011, 0.5098, 0.9655], ["Zr", 0.4846, 0.3787, 0.6765], ["Zr", 0.5502, 0.1471, 0.7733], ["O", 0.1545, 0.3247, 0.6436], ["Zr", 0.9531, 0.2805, 0.7362], ["Zr", 0.5343, 0.5829, 0.8417], ["O", 0.0031, 0.1346, 0.9102], ["Zn", 0.34, 0.0106, 0.6647], ["O", 0.2086, 0.9719, 0.8488], ["O", 0.4902, 0.1874, 0.6905], ["O", 0.3242, 0.1709, 0.9644], ["O", 0.7141, 0.7464, 0.8572], ["O", 0.0148, 0.6529, 0.704], ["Zr", 0.1724, 0.8204, 0.8137], ["O", 0.337, 0.784, 0.7001], ["Zn", 0.1625, 0.1578, 0.668], ["O", 0.7564, 0.1575, 0.7518], ["Zr", 0.8259, 0.506, 0.7294], ["O", 0.3428, 0.6688, 0.6421], ["Zr", 0.0224, 0.3687, 0.6699], ["O", 0.2539, 0.2319, 0.8162], ["O", 0.8527, 0.6761, 0.6422], ["O", 0.6551, 0.3342, 0.6423], ["O", 0.4484, 0.3732, 0.859], ["O", 0.3252, 0.3564, 0.915], ["Zn", 0.3302, 0.5037, 0.9429], ["O", 0.9909, 0.0038, 0.6441], ["O", 0.6194, 0.5645, 0.8054], ["O", 0.7975, 0.5192, 0.8513], ["O", 0.1625, 0.8355, 0.9623], ["O", 0.2321, 0.7036, 0.786], ["Zr", 0.6602, 0.1938, 0.6732], ["O", 0.5863, 0.2669, 0.8131], ["Zr", 0.8166, 0.9757, 0.6768], ["Zr", 0.1949, 0.694, 0.7328], ["O", 0.4937, 0.9324, 0.7629], ["O", 0.1334, 0.453, 0.7066], ["O", 0.3457, 0.6051, 0.7489], ["O", 0.6641, 0.835, 0.9636], ["O", 0.6503, 0.5056, 0.9065], ["Zr", 0.6817, 0.1447, 0.8809], ["O", 0.6596, 0.0024, 0.9121], ["O", 0.5026, 0.4909, 0.6405], ["O", 0.6686, 0.3309, 0.9612], ["O", 0.1731, 0.8439, 0.6416], ["O", 0.0694, 0.3111, 0.7755], ["Zr", 0.0069, 0.7816, 0.6726], ["O", 0.5023, 0.0136, 0.6429], ["O", 0.1726, 0.3326, 0.9637], ["O", 0.5073, 0.1686, 0.8737], ["O", 0.4125, 0.1734, 0.7513], ["Zn", 0.8188, 0.6707, 0.882], ["Zr", 0.6572, 0.6533, 0.9361], ["Zr", 0.7471, 0.476, 0.8059], ["O", 0.3494, 0.85, 0.9011], ["Zn", 0.7739, 0.9319, 0.8433], ["O", 0.3353, 0.1844, 0.6429], ["Zr", 0.8846, 0.8615, 0.7762], ["Zn", 0.9979, 0.6777, 0.9444], ["O", 0.1894, 0.8696, 0.7447], ["Zr", 0.4646, 0.8375, 0.9337], ["Zn", 0.3087, 0.454, 0.7204]]}, "structure_after_r2scan": {"lattice_angstrom": [[9.228, 5.328, 0.0], [-9.228, 5.328, 0.0], [0.0, 0.0, 45.192]], "sites_fractional": [["Si", 0.9999, 0.5014, 0.606], ["Si", 0.1672, 0.833, 0.6051], ["Si", 0.9982, 0.9986, 0.607], ["Si", 0.1663, 0.3315, 0.6064], ["Si", 0.3312, 0.6641, 0.6057], ["Si", 0.3332, 0.1693, 0.6067], ["Si", 0.4999, 0.5002, 0.6064], ["Si", 0.6638, 0.8313, 0.6067], ["Si", 0.5001, 0.9999, 0.6061], ["Si", 0.6642, 0.3343, 0.6069], ["Si", 0.835, 0.6671, 0.6066], ["Si", 0.8339, 0.1683, 0.6064], ["C", 0.1661, 0.6663, 0.5919], ["C", 0.3343, 0.0022, 0.5928], ["C", 0.1651, 0.165, 0.593], ["C", 0.3323, 0.4977, 0.5924], ["C", 0.499, 0.8328, 0.5926], ["C", 0.4992, 0.3338, 0.5925], ["C", 0.6672, 0.6671, 0.593], ["C", 0.8317, 0.9996, 0.5935], ["C", 0.6672, 0.1678, 0.593], ["C", 0.832, 0.4991, 0.5929], ["C", 0.0002, 0.8344, 0.5924], ["C", 0.0004, 0.3336, 0.5927], ["Si", 0.1664, 0.6663, 0.5505], ["Si", 0.3336, 0.0007, 0.5508], ["Si", 0.1664, 0.1662, 0.5509], ["Si", 0.3329, 0.4991, 0.5507], ["Si", 0.4999, 0.8332, 0.5507], ["Si", 0.4998, 0.3333, 0.5508], ["Si", 0.6667, 0.6667, 0.551], ["Si", 0.8329, 0.9997, 0.551], ["Si", 0.6669, 0.167, 0.5509], ["Si", 0.8328, 0.4996, 0.5509], ["Si", 0.9999, 0.8336, 0.5507], ["Si", 0.0001, 0.3334, 0.5507], ["C", 0.1667, 0.5, 0.5369], ["C", 0.3333, 0.8333, 0.5369], ["C", 0.1667, 1.0, 0.5369], ["C", 0.3333, 0.3333, 0.5369], ["C", 0.5, 0.6667, 0.5369], ["C", 0.5, 0.1667, 0.5369], ["C", 0.6667, 0.5, 0.5369], ["C", 0.8333, 0.8333, 0.5369], ["C", 0.6667, 1.0, 0.5369], ["C", 0.8333, 0.3333, 0.5369], ["C", 0.0, 0.6667, 0.5369], ["C", 0.0, 0.1667, 0.5369], ["Si", 0.1667, 0.5, 0.495], ["Si", 0.3333, 0.8333, 0.495], ["Si", 0.1667, 1.0, 0.495], ["Si", 0.3333, 0.3333, 0.495], ["Si", 0.5, 0.6667, 0.495], ["Si", 0.5, 0.1667, 0.495], ["Si", 0.6667, 0.5, 0.495], ["Si", 0.8333, 0.8333, 0.495], ["Si", 0.6667, 1.0, 0.495], ["Si", 0.8333, 0.3333, 0.495], ["Si", 0.0, 0.6667, 0.495], ["Si", 0.0, 0.1667, 0.495], ["C", 0.1667, 0.6667, 0.481], ["C", 0.3333, 0.0, 0.481], ["C", 0.1667, 0.1667, 0.481], ["C", 0.3333, 0.5, 0.481], ["C", 0.5, 0.8333, 0.481], ["C", 0.5, 0.3333, 0.481], ["C", 0.6667, 0.6667, 0.481], ["C", 0.8333, 0.0, 0.481], ["C", 0.6667, 0.1667, 0.481], ["C", 0.8333, 0.5, 0.481], ["C", 0.0, 0.8333, 0.481], ["C", 0.0, 0.3333, 0.481], ["Si", 0.1667, 0.6667, 0.4392], ["Si", 0.3333, 0.0, 0.4392], ["Si", 0.1667, 0.1667, 0.4392], ["Si", 0.3333, 0.5, 0.4392], ["Si", 0.5, 0.8333, 0.4392], ["Si", 0.5, 0.3333, 0.4392], ["Si", 0.6667, 0.6667, 0.4392], ["Si", 0.8333, 0.0, 0.4392], ["Si", 0.6667, 0.1667, 0.4392], ["Si", 0.8333, 0.5, 0.4392], ["Si", 0.0, 0.8333, 0.4392], ["Si", 0.0, 0.3333, 0.4392], ["C", 1.0, 0.5, 0.4254], ["C", 0.1667, 0.8333, 0.4254], ["C", 0.0, 0.0, 0.4254], ["C", 0.1667, 0.3333, 0.4254], ["C", 0.3333, 0.6667, 0.4254], ["C", 0.3333, 0.1667, 0.4254], ["C", 0.5, 0.5, 0.4254], ["C", 0.6667, 0.8333, 0.4254], ["C", 0.5, 1.0, 0.4254], ["C", 0.6667, 0.3333, 0.4254], ["C", 0.8333, 0.6667, 0.4254], ["C", 0.8333, 0.1667, 0.4254], ["Si", 1.0, 0.5, 0.3835], ["Si", 0.1667, 0.8333, 0.3835], ["Si", 0.0, 0.0, 0.3835], ["Si", 0.1667, 0.3333, 0.3835], ["Si", 0.3333, 0.6667, 0.3835], ["Si", 0.3333, 0.1667, 0.3835], ["Si", 0.5, 0.5, 0.3835], ["Si", 0.6667, 0.8333, 0.3835], ["Si", 0.5, 1.0, 0.3835], ["Si", 0.6667, 0.3333, 0.3835], ["Si", 0.8333, 0.6667, 0.3835], ["Si", 0.8333, 0.1667, 0.3835], ["C", 0.1667, 0.6667, 0.3696], ["C", 0.3333, 0.0, 0.3696], ["C", 0.1667, 0.1667, 0.3696], ["C", 0.3333, 0.5, 0.3696], ["C", 0.5, 0.8333, 0.3696], ["C", 0.5, 0.3333, 0.3696], ["C", 0.6667, 0.6667, 0.3696], ["C", 0.8333, 0.0, 0.3696], ["C", 0.6667, 0.1667, 0.3696], ["C", 0.8333, 0.5, 0.3696], ["C", 0.0, 0.8333, 0.3696], ["C", 0.0, 0.3333, 0.3696], ["H", 0.1667, 0.6667, 0.3459], ["H", 0.3333, 0.0, 0.3459], ["H", 0.1667, 0.1667, 0.3459], ["H", 0.3333, 0.5, 0.3459], ["H", 0.5, 0.8333, 0.3459], ["H", 0.5, 0.3333, 0.3459], ["H", 0.6667, 0.6667, 0.3459], ["H", 0.8333, 0.0, 0.3459], ["H", 0.6667, 0.1667, 0.3459], ["H", 0.8333, 0.5, 0.3459], ["H", 0.0, 0.8333, 0.3459], ["H", 0.0, 0.3333, 0.3459], ["Si", 0.9996, 0.5002, 0.9991], ["Si", 0.1686, 0.8358, 0.9978], ["Si", 0.0017, 0.0012, 0.001], ["Si", 0.1675, 0.3333, 0.0004], ["Si", 0.3322, 0.6662, 0.001], ["Si", 0.3344, 0.1671, 0.0001], ["Si", 0.501, 0.4995, 0.0013], ["Si", 0.6651, 0.8318, 0.0009], ["Si", 0.4998, 0.9992, 0.0001], ["Si", 0.6668, 0.3317, 0.9974], ["Si", 0.8318, 0.6657, 0.0007], ["Si", 0.8329, 0.1658, 0.9999], ["C", 0.1656, 0.6672, 0.0131], ["C", 0.3335, 0.9999, 0.0134], ["C", 0.1672, 0.1672, 0.0144], ["C", 0.3332, 0.4997, 0.0142], ["C", 0.4996, 0.8324, 0.0144], ["C", 0.502, 0.333, 0.0134], ["C", 0.6669, 0.667, 0.0145], ["C", 0.833, 0.9993, 0.0137], ["C", 0.667, 0.1665, 0.0132], ["C", 0.8328, 0.4989, 0.0133], ["C", 0.0007, 0.8335, 0.0132], ["C", 0.0001, 0.3336, 0.0131], ["Si", 0.1661, 0.6669, 0.0552], ["Si", 0.333, 0.9996, 0.0552], ["Si", 0.1668, 0.1668, 0.0559], ["Si", 0.3331, 0.4997, 0.0559], ["Si", 0.4999, 0.8331, 0.0559], ["Si", 0.5008, 0.333, 0.0553], ["Si", 0.6668, 0.6668, 0.056], ["Si", 0.833, 0.9999, 0.0557], ["Si", 0.6666, 0.167, 0.0552], ["Si", 0.8329, 0.4993, 0.0552], ["Si", 0.0005, 0.8333, 0.0553], ["Si", 0.9998, 0.3335, 0.0554], ["C", 0.1667, 0.5, 0.0695], ["C", 0.3333, 0.8333, 0.0695], ["C", 0.1667, 1.0, 0.0695], ["C", 0.3333, 0.3333, 0.0695], ["C", 0.5, 0.6667, 0.0695], ["C", 0.5, 0.1667, 0.0695], ["C", 0.6667, 0.5, 0.0695], ["C", 0.8333, 0.8333, 0.0695], ["C", 0.6667, 1.0, 0.0695], ["C", 0.8333, 0.3333, 0.0695], ["C", 0.0, 0.6667, 0.0695], ["C", 0.0, 0.1667, 0.0695], ["Si", 0.1667, 0.5, 0.1114], ["Si", 0.3333, 0.8333, 0.1114], ["Si", 0.1667, 1.0, 0.1114], ["Si", 0.3333, 0.3333, 0.1114], ["Si", 0.5, 0.6667, 0.1114], ["Si", 0.5, 0.1667, 0.1114], ["Si", 0.6667, 0.5, 0.1114], ["Si", 0.8333, 0.8333, 0.1114], ["Si", 0.6667, 1.0, 0.1114], ["Si", 0.8333, 0.3333, 0.1114], ["Si", 0.0, 0.6667, 0.1114], ["Si", 0.0, 0.1667, 0.1114], ["C", 0.1667, 0.6667, 0.1254], ["C", 0.3333, 0.0, 0.1254], ["C", 0.1667, 0.1667, 0.1254], ["C", 0.3333, 0.5, 0.1254], ["C", 0.5, 0.8333, 0.1254], ["C", 0.5, 0.3333, 0.1254], ["C", 0.6667, 0.6667, 0.1254], ["C", 0.8333, 0.0, 0.1254], ["C", 0.6667, 0.1667, 0.1254], ["C", 0.8333, 0.5, 0.1254], ["C", 0.0, 0.8333, 0.1254], ["C", 0.0, 0.3333, 0.1254], ["Si", 0.1667, 0.6667, 0.1672], ["Si", 0.3333, 0.0, 0.1672], ["Si", 0.1667, 0.1667, 0.1672], ["Si", 0.3333, 0.5, 0.1672], ["Si", 0.5, 0.8333, 0.1672], ["Si", 0.5, 0.3333, 0.1672], ["Si", 0.6667, 0.6667, 0.1672], ["Si", 0.8333, 0.0, 0.1672], ["Si", 0.6667, 0.1667, 0.1672], ["Si", 0.8333, 0.5, 0.1672], ["Si", 0.0, 0.8333, 0.1672], ["Si", 0.0, 0.3333, 0.1672], ["C", 1.0, 0.5, 0.181], ["C", 0.1667, 0.8333, 0.181], ["C", 0.0, 0.0, 0.181], ["C", 0.1667, 0.3333, 0.181], ["C", 0.3333, 0.6667, 0.181], ["C", 0.3333, 0.1667, 0.181], ["C", 0.5, 0.5, 0.181], ["C", 0.6667, 0.8333, 0.181], ["C", 0.5, 1.0, 0.181], ["C", 0.6667, 0.3333, 0.181], ["C", 0.8333, 0.6667, 0.181], ["C", 0.8333, 0.1667, 0.181], ["Si", 1.0, 0.5, 0.2229], ["Si", 0.1667, 0.8333, 0.2229], ["Si", 0.0, 0.0, 0.2229], ["Si", 0.1667, 0.3333, 0.2229], ["Si", 0.3333, 0.6667, 0.2229], ["Si", 0.3333, 0.1667, 0.2229], ["Si", 0.5, 0.5, 0.2229], ["Si", 0.6667, 0.8333, 0.2229], ["Si", 0.5, 1.0, 0.2229], ["Si", 0.6667, 0.3333, 0.2229], ["Si", 0.8333, 0.6667, 0.2229], ["Si", 0.8333, 0.1667, 0.2229], ["C", 0.1667, 0.6667, 0.2368], ["C", 0.3333, 0.0, 0.2368], ["C", 0.1667, 0.1667, 0.2368], ["C", 0.3333, 0.5, 0.2368], ["C", 0.5, 0.8333, 0.2368], ["C", 0.5, 0.3333, 0.2368], ["C", 0.6667, 0.6667, 0.2368], ["C", 0.8333, 0.0, 0.2368], ["C", 0.6667, 0.1667, 0.2368], ["C", 0.8333, 0.5, 0.2368], ["C", 0.0, 0.8333, 0.2368], ["C", 0.0, 0.3333, 0.2368], ["H", 0.1667, 0.6667, 0.2605], ["H", 0.3333, 0.0, 0.2605], ["H", 0.1667, 0.1667, 0.2605], ["H", 0.3333, 0.5, 0.2605], ["H", 0.5, 0.8333, 0.2605], ["H", 0.5, 0.3333, 0.2605], ["H", 0.6667, 0.6667, 0.2605], ["H", 0.8333, 0.0, 0.2605], ["H", 0.6667, 0.1667, 0.2605], ["H", 0.8333, 0.5, 0.2605], ["H", 0.0, 0.8333, 0.2605], ["H", 0.0, 0.3333, 0.2605], ["O", 0.8375, 0.1755, 0.6437], ["O", 0.843, 0.3141, 0.6988], ["O", 0.6811, 0.4737, 0.6991], ["O", 0.005, 0.5008, 0.6424], ["O", 0.2693, 0.0885, 0.9064], ["O", 0.8126, 0.823, 0.9146], ["Zr", 0.4698, 0.6777, 0.6737], ["Zr", 0.8428, 0.0006, 0.9351], ["O", 0.1757, 0.9595, 0.6897], ["O", 0.8615, 0.3143, 0.8933], ["O", 0.7114, 0.3415, 0.7621], ["O", 0.8237, 0.6642, 0.9641], ["Zr", 0.2004, 0.8812, 0.8952], ["O", 0.9777, 0.1481, 0.6958], ["O", 0.336, 0.6662, 0.9644], ["O", 0.6812, 0.7882, 0.7672], ["O", 0.3807, 0.9716, 0.8059], ["Zr", 0.1807, 0.1745, 0.9365], ["O", 0.0021, 0.4607, 0.7479], ["Zr", 0.4702, 0.3006, 0.8987], ["O", 0.4509, 0.5077, 0.696], ["O", 0.9816, 0.7135, 0.8025], ["O", 0.7354, 0.0449, 0.8489], ["Zn", 0.8355, 0.3278, 0.9431], ["O", 0.4961, 0.6662, 0.9175], ["Zr", 0.4653, 0.709, 0.779], ["O", 0.496, 0.983, 0.9643], ["Zr", 0.3933, 0.1259, 0.8346], ["O", 0.6585, 0.828, 0.6437], ["O", 0.0062, 0.7062, 0.9025], ["Zn", 0.7173, 0.6647, 0.7164], ["O", 0.0055, 0.0156, 0.9642], ["O", 0.8331, 0.6456, 0.7482], ["O", 0.1392, 0.6279, 0.8488], ["O", 0.9366, 0.4058, 0.8093], ["O", 0.4609, 0.6486, 0.821], ["O", 0.8945, 0.8302, 0.6949], ["O", 0.0684, 0.2959, 0.8381], ["O", 0.0416, 0.9805, 0.76], ["Zr", 0.987, 0.4243, 0.8536], ["Zr", 0.072, 0.1619, 0.8085], ["Zn", 0.1055, 0.459, 0.7856], ["O", 0.286, 0.2316, 0.7061], ["O", 0.9944, 0.4991, 0.9622], ["Zr", 0.2161, 0.0228, 0.7336], ["O", 0.6463, 0.7856, 0.7033], ["Zn", 0.6488, 0.9232, 0.7336], ["O", 0.8368, 0.1623, 0.9632], ["O", 0.6822, 0.0206, 0.6931], ["O", 0.915, 0.9542, 0.815], ["O", 0.5073, 0.5101, 0.9652], ["Zr", 0.4898, 0.3559, 0.6762], ["Zr", 0.5552, 0.1096, 0.773], ["O", 0.1555, 0.3197, 0.6433], ["Zr", 0.9498, 0.2463, 0.7342], ["Zr", 0.5593, 0.5573, 0.8396], ["O", 0.0071, 0.1297, 0.911], ["Zn", 0.3391, 0.0004, 0.6641], ["O", 0.2202, 0.927, 0.8515], ["O", 0.4954, 0.1691, 0.6907], ["O", 0.3257, 0.1691, 0.9643], ["O", 0.7317, 0.7108, 0.859], ["O", 0.0193, 0.6206, 0.7021], ["Zr", 0.1809, 0.7731, 0.8165], ["O", 0.3535, 0.7319, 0.6998], ["Zn", 0.1542, 0.1392, 0.6711], ["O", 0.7612, 0.1205, 0.7527], ["Zr", 0.8281, 0.4732, 0.728], ["O", 0.3329, 0.656, 0.6413], ["Zr", 0.0243, 0.363, 0.6689], ["O", 0.2565, 0.1713, 0.8138], ["O", 0.851, 0.6726, 0.6424], ["O", 0.6508, 0.3271, 0.6434], ["O", 0.4561, 0.3484, 0.8561], ["O", 0.3345, 0.3576, 0.9138], ["Zn", 0.3389, 0.5035, 0.9428], ["O", 0.9905, 0.9974, 0.6439], ["O", 0.668, 0.5598, 0.8045], ["O", 0.814, 0.4707, 0.8496], ["O", 0.1642, 0.8341, 0.9616], ["O", 0.2381, 0.6668, 0.7862], ["Zr", 0.6608, 0.1702, 0.672], ["O", 0.5933, 0.2328, 0.8125], ["Zr", 0.8174, 0.9515, 0.6761], ["Zr", 0.2016, 0.6548, 0.7302], ["O", 0.4951, 0.8956, 0.7611], ["O", 0.1392, 0.4296, 0.7055], ["O", 0.3386, 0.5574, 0.7507], ["O", 0.6648, 0.8301, 0.9637], ["O", 0.655, 0.4902, 0.9051], ["Zr", 0.6877, 0.1259, 0.8815], ["O", 0.6627, 0.9946, 0.914], ["O", 0.4999, 0.5002, 0.6426], ["O", 0.672, 0.3286, 0.9613], ["O", 0.1716, 0.8348, 0.6413], ["O", 0.0819, 0.2716, 0.7702], ["Zr", 0.0086, 0.7571, 0.6729], ["O", 0.5046, 0.0075, 0.6426], ["O", 0.1768, 0.3348, 0.9637], ["O", 0.5108, 0.1475, 0.8751], ["O", 0.41, 0.1303, 0.7527], ["Zn", 0.8313, 0.6152, 0.8795], ["Zr", 0.6624, 0.6456, 0.9341], ["Zr", 0.7665, 0.4384, 0.8048], ["O", 0.3497, 0.8375, 0.9032], ["Zn", 0.787, 0.9029, 0.8496], ["O", 0.3335, 0.1779, 0.6437], ["Zr", 0.8773, 0.8057, 0.7798], ["Zn", 0.9962, 0.6705, 0.9455], ["O", 0.2003, 0.8336, 0.7413], ["Zr", 0.471, 0.8316, 0.9356], ["Zn", 0.2957, 0.4011, 0.724]]}, "definitions": "The barrier for holes is the channel's valence edge less the insulator's, and that for electrons is the insulator's conduction edge less the channel's. By our own rule, the glass's valence edge passes over one filled level for every 20 anions, which in oxides usually puts it 0.2 to 0.7 eV under the highest, and with nitrogen can put it further. Its conduction edge passes over up to as many empty levels that are spread over fewer than ten atoms.", "run_times": ["r²SCAN and HSE06 on the channel's crystal (8 atoms): 8 s on 16 vCPUs (Intel Xeon).", "melt, quench and vibrations of the glass with PET-MAD, 6 runs (108 atoms): 2,171 to 2,923 s each on 4 vCPUs (AMD EPYC).", "r²SCAN relaxation of the glass in the DFT code, 6 runs (108 atoms): 255 to 839 s each on 16 vCPUs (Intel Xeon).", "levels of the glass in the DFT code, once with HSE06 and twice with dielectric-dependent PBE0, 6 runs (108 atoms): 360 to 700 s each on 16 vCPUs (Intel Xeon).", "melt and quench of the insulator on the channel with PET-MAD, 10 runs (280 atoms): 532 to 2,054 s each on 16 vCPUs (AMD EPYC, Intel Xeon).", "r²SCAN relaxation of the stack in the DFT code, 10 runs (376 atoms): 250 to 514 s each on 16 vCPUs (Intel Xeon)."]}